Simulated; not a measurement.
{"formula": "Ac2HfP2N6", "space_group": "R-3m", "property": "spin–orbit splittings at the band edges", "method": {"name": "r²SCAN with spin–orbit coupling", "program": "dft", "known_error": "In our tests on 11 semiconductors with no atom heavier than tellurium, r²SCAN's split-off energies were typically 5% under the measured ones (in Carrier and Wei, arXiv:cond-mat/0403409), while its gaps are usually too narrow, and its spin splittings have had only one test against measurement (Sakano et al., arXiv:1205.3005)."}, "notes": ["The bands, and so the gap, were made self-consistent with spin–orbit coupling, with no atom moved.", "The crystal has an inversion, which with time reversal keeps every level twofold, so no band's spins are split.", "Coordinates of k are in the reciprocal axes of the conventional cell.", "The remaining notes are on the crystal's structure and ground state.", "The gap in r²SCAN is typically 20 to 30% too narrow, by our tests.", "With spin–orbit coupling a gap in r²SCAN is usually too narrow, so it needn't be nearer the real one than the gap without."], "structure": {"cell": {"a": 5.686, "c": 16.475}, "sites": [["Ac", "6c", 0, 0, 0.2332], ["Hf", "3a", 0, 0, 0], ["P", "6c", 0, 0, 0.4363], ["N", "18h", 0.1593, 0.8407, 0.588]], "relaxed_in": "r²SCAN", "starting_structure": "a calculated one from the Alexandria database"}, "values": {"r²SCAN_gap_without_the_coupling_eV": 2.2, "r²SCAN_gap_with_the_coupling_eV": 2.08, "valence_top_at": "zone-boundary point k = (0, 0, 1.5)", "conduction_bottom_at": "Γ", "valence_spin_splitting_meV": 0, "valence_spin_splitting_coefficient_α_eV_Å": 0, "conduction_spin_splitting_meV": 0, "conduction_spin_splitting_coefficient_α_eV_Å": 0}, "ground_state": {"method": "r²SCAN", "program": "dft", "energy_above_hull_meV_per_atom": 0, "magnetic_order": "none"}, "notes_on_the_results": {"notes": ["Without the coupling, the conduction edge at Γ has three levels within 253 meV. With it, the second pair of levels there lies 195 meV higher than the first, and the third 445 meV higher. The closest fit to one threefold level has a split-off energy of 261 meV. That doesn't count as a value, since they may be unrelated f levels of Ac.", "Without the coupling, the valence edge isn't a threefold level that lies clear of the other bands, so it gets no split-off energy."]}, "run_times": {"this_property": ["r²SCAN+SOC single point with band energies (11 atoms, 4×4×4 k-mesh, with a search for the band edges over many further k-points): 28 s on 16 vCPUs (AMD EPYC)."]}}